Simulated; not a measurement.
{"material": "amorphous Hf₃₉Al₃₄Si₂₇ oxide", "nominal_atomic_percent": {"Al": 12.01, "Hf": 13.78, "O": 64.66, "Si": 9.54}, "how_its_cells_were_made": "The learned potential PET-MAD-S 1.6 cooled 6 melts of about 100 atoms (starting temperature 4100 to 4500 K) at 91 to 99 K/ps, with its pressure corrected to DFT's, to 45% of their starting temperature, and then to 300 K in a few ps. VASP, in r²SCAN+rVV10 without spin, then relaxed each glass's atoms and volume at 0 K. Springs kept the hot anions from pairing. So fast a quench leaves more disorder than a real glass has, and the composition may really crystallise or unmix.", "cell": "Number 1 of 6. One cell's values scatter about the glass's.", "atoms_in_the_cell": {"Al": 12, "Hf": 14, "O": 66, "Si": 10}, "structure": {"method": "A learned potential's quench, last relaxed in r²SCAN+rVV10 by our DFT code.", "cubic_cell_side_angstrom": 10.838, "positions_angstrom": {"Al": [[1.14, 2.98, 1.71], [0.74, 8.31, 4.45], [4.15, 6.52, 1.96], [8.28, 3.71, 0.59], [3.54, 10.78, 4.2], [3.09, 6.54, 5.08], [4.87, 4.39, 4.13], [9.4, 1.11, 0.95], [6.94, 6.77, 5.24], [4.21, 2.43, 2.32], [8.52, 5.72, 2.28], [6.86, 8.04, 2.88]], "Hf": [[8.7, 10.53, 4.81], [2.8, 10.22, 7.72], [2.82, 4.6, 10.23], [6.44, 1.83, 4.08], [5.88, 9.49, 6.24], [8.74, 7.82, 7.57], [4.85, 7.09, 8.18], [0.9, 6.54, 0.79], [9.72, 8.62, 1.91], [6.84, 7.03, 10.75], [9.67, 2.91, 3.93], [10.66, 9.92, 9.82], [1.75, 6.5, 7.92], [2.87, 1.0, 10.52]], "O": [[4.38, 8.88, 7.57], [7.59, 6.49, 3.52], [1.92, 5.24, 5.11], [4.15, 6.03, 3.71], [6.01, 5.64, 9.37], [4.02, 5.16, 0.89], [6.49, 7.44, 6.96], [7.82, 1.93, 0.99], [6.52, 3.8, 7.67], [9.64, 3.63, 10.32], [2.16, 4.31, 8.12], [1.57, 10.7, 9.47], [4.07, 10.53, 5.85], [6.74, 0.24, 5.23], [8.47, 6.32, 6.05], [10.49, 2.0, 1.91], [1.03, 5.93, 9.79], [4.37, 3.53, 9.44], [3.35, 3.47, 3.78], [10.42, 7.04, 4.45], [9.51, 10.25, 0.84], [0.91, 8.77, 2.69], [1.87, 8.43, 8.15], [2.44, 10.28, 0.96], [6.79, 3.11, 10.13], [10.24, 1.27, 5.12], [1.88, 0.52, 4.13], [1.31, 2.66, 10.44], [10.65, 6.54, 7.05], [8.3, 1.31, 3.46], [0.86, 3.28, 3.53], [9.89, 9.28, 8.23], [5.68, 3.42, 2.86], [10.01, 1.14, 10.06], [1.43, 4.67, 1.21], [6.05, 5.2, 5.35], [2.7, 2.17, 1.48], [5.6, 7.46, 1.71], [8.86, 4.0, 2.39], [7.63, 5.34, 0.76], [8.33, 9.28, 3.31], [2.76, 1.66, 8.28], [4.23, 10.72, 9.42], [6.53, 10.26, 7.98], [7.76, 3.11, 5.25], [4.98, 1.76, 0.75], [10.07, 4.46, 5.16], [8.15, 9.18, 6.16], [5.29, 2.95, 5.45], [0.09, 8.32, 0.17], [8.19, 7.38, 9.38], [2.21, 7.99, 5.19], [3.64, 6.36, 6.76], [1.27, 0.05, 6.68], [2.68, 7.52, 1.48], [3.53, 9.35, 3.17], [3.4, 6.33, 9.33], [5.66, 8.48, 9.8], [0.21, 2.62, 8.08], [7.94, 7.95, 1.32], [6.64, 0.18, 10.38], [10.69, 9.76, 4.86], [10.04, 6.52, 1.84], [1.85, 2.75, 5.96], [6.09, 8.22, 4.52], [4.68, 1.04, 3.37]], "Si": [[6.54, 3.79, 6.08], [5.74, 10.07, 9.35], [6.44, 1.67, 0.11], [5.84, 4.04, 9.14], [0.74, 0.32, 5.22], [10.68, 2.59, 9.65], [1.98, 3.7, 4.65], [2.44, 9.11, 2.04], [1.81, 2.8, 7.61], [10.02, 5.99, 5.61]]}}, "density": {"method": "The volume that VASP's r²SCAN+rVV10 gave after the learned potential's quench.", "known_error": "It was 4% from the measured density (root mean square) in 45 oxide glasses and dense films.", "g_per_cm3": 5.43}, "thermal_conductivity": {"method": "Calculated by the harmonic theory of Allen and Feldman, in r²SCAN+rVV10 without spin, by our plane-wave PAW DFT code. That relaxed the cell's atoms again at its volume, to 0.003 eV/Å, and found its force constants by perturbation theory, at 500 eV and Γ. They were interpolated to 4×4×4 wavevectors, with the long-ranged forces of the Born charges. A mode's diffusivity sums its couplings to the others by the heat flux, and we gave that sum's delta function a Gaussian's standard deviation of 1.3 meV, which is four spacings of the lower half of the modes. The modes have Bose–Einstein statistics, and the structure is frozen at every temperature. Anharmonicity, the long free paths of sound waves, any electrons' heat and a film's interfaces are left out.", "known_error": "It usually reads low, and it failed its check on films. For about 55 bulk oxide glasses at room temperature, it gave a median 0.8 of the measured value, and 0.65 to 1.1 for eight in ten. About a quarter of those were measured as diffusivities, which we multiplied by our own heat capacities. For 19 oxide and nitride films the median was 0.8 too, but that range was 0.5 to 1.6, and it predicted the changes between one laboratory's films no better than assuming none. In–Zn and In–Ga–Zn oxides read 0.45 to 0.75, and no oxide of Hf or Zr could be checked. Other temperatures are nearly unchecked, and the cold values can be much lower still, as Si₃N₄'s was at 100 K.", "at_300_k_w_per_m_k": 0.777, "along_x_y_and_z_at_300_k_w_per_m_k": [0.767, 0.755, 0.81], "by_temperature_w_per_m_k": {"100 K": 0.351, "150 K": 0.509, "200 K": 0.626, "250 K": 0.713, "300 K": 0.777, "400 K": 0.863, "500 K": 0.915, "600 K": 0.947}}, "dielectric_response": {"method": "Perturbation theory in r²SCAN+rVV10 by our DFT code, on a shifted 2×2×2 mesh, with the ions' part from the harmonic modes at Γ. One soft mode can dominate that part in a cell.", "known_error": "These weren't themselves checked against measurements. In 356 oxide cells both constants were a median 2% above those of a method in VASP, whose static constant erred by about 25% against measured oxides. That one was 1.6 to 1.8 times too high for five of nine films with much La or Zr, and only 0.4 to 0.6 of the four highest measured constants, those of Nb₂O₅, SrTa₂O₆, LaLuO₃ and a bismuth borate.", "electronic_dielectric_constant": 3.2, "static_dielectric_constant": 9.92, "mean_born_charges_e": {"Al": 2.88, "Hf": 4.7, "O": -2.04, "Si": 3.42}}, "run_times": ["r²SCAN+rVV10 relaxation, perturbation theory with a field and Allen–Feldman sums in our DFT code (102 atoms): 641 s on 16 vCPUs (AMD EPYC)."]}